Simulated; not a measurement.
{"formula": "K2Zn(CN)4", "space_group": "Fd-3m", "property": "the elastic constants, and the bulk, shear and Young's moduli", "method": {"name": "small strains, starting from the crystal as relaxed in BLYP", "program": "our DFT code", "run_in": "BLYP", "as_run": ["Our DFT code strained the relaxed crystal, in BLYP."], "in_general": "The cell is strained slightly along each independent direction, its atoms are relaxed, and the elastic constants are read from the stresses, in the ground state's own method and magnetic order. The moduli are Hill's means for a dense polycrystal at 0 K. They say how a perfect crystal gives at first, and nothing of when it yields or breaks. Our DFT code, VASP or ABINIT gives the forces and stresses, and our own scripts fit the constants to them. Outside our DFT code they also relax the atoms, and they correct VASP's stress for its cutoff."}, "notes": ["Our DFT code strained the relaxed crystal, in BLYP."], "structure": {"origin_choice": 2, "cell": {"a": 12.832}, "sites": [["K", "16c", 0, 0, 0], ["Zn", "8b", 0.375, 0.375, 0.375], ["C", "32e", 0.2834, 0.2834, 0.2834], ["N", "32e", 0.2309, 0.2309, 0.2309]], "relaxed_in": "BLYP", "starting_structure": "a calculated one from the Materials Project"}, "values": {"bulk_modulus_in_GPa": 15, "shear_modulus_in_GPa": 5, "Young's_modulus_in_GPa": 14}, "notes_on_the_results": {"notes": ["Elastic constants in GPa (atoms relaxed under strains of about 1%): C₁₁ = 23.4, C₁₂ = 11.1, C₄₄ = 4.4.", "A polycrystal, by Hill's mean: bulk modulus 15.2 GPa, shear modulus 5.0 GPa, Young's modulus 13.5 GPa, Poisson's ratio 0.35."]}, "run_times": {"this_calculation": ["Our DFT code, BLYP relaxation in a fixed cell for the elastic constants, 2 runs (22 atoms, 4×4×4 k-mesh, 4 steps): 19 to 35 s each on 16 vCPUs.", "Our DFT code, BLYP relaxation in a fixed cell for the elastic constants (22 atoms, 4×4×4 k-mesh, 1 step): 16 s on 4 vCPUs (Intel Xeon).", "Together these used 15 vCPU-minutes."]}}